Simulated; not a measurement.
{"formula": "La2OSeF2", "space_group": "R-3m", "property": "point defect", "of": {"defect": "F on O's site"}, "method": {"name": "HSE06 supercell at one k-point, with the atoms held where r²SCAN left them after a search in PBEsol, and corrected for its size", "program": "VASP 6.6.1, with our DFT code for the band gap and the permittivities, and pydefect 0.10.1 for the correction", "known_error": "This sort of defect wasn't checked systematically, but donors' levels deeper than 0.1 eV were 0.3 eV from measured ones on average, and anion vacancies' 0.5 eV."}, "notes": ["Charges from +1 to −1 were calculated, in a supercell of 84 atoms whose images lie 11.0 Å apart. There, at one mean-value k-point, away from Γ, VASP relaxed ten defect structures with PBEsol, and then, with r²SCAN, the best at each charge that the defect held. A relaxation stops, often at its first step in the second functional, once it is predicted to gain under 4 meV more in the first or 8 meV in the second, and that gain is counted. One that runs out of steps may have up to 50 meV left. The size correction (after Kumagai and Oba) uses a static permittivity of 15.7 to 15.9 by axis.", "Only the nearest neighbours are listed, so longer bonds may be left out.", "The remaining notes are on the crystal's structure and ground state.", "The gap in r²SCAN is typically 20 to 30% too narrow, by our tests."], "caution": "Some of these results are doubtful; see the notes after them.", "values": {"host_band_gap_eV": 3.76, "stable_charges": null, "transition_levels": [{"charges": "+1/-1", "above_valence_band_eV": null, "below_conduction_band_eV": null}]}, "structure": {"cell": {"a": 4.154, "c": 44.643}, "sites": [["La", "6c", 0, 0, 0.1332], ["La", "6c", 0, 0, 0.2934], ["O", "6c", 0, 0, 0.1862], ["Se", "6c", 0, 0, 0.4207], ["F", "6c", 0, 0, 0.0358], ["F", "6c", 0, 0, 0.348]], "relaxed_in": "r²SCAN", "starting_structure": "a calculated one from the Open Quantum Materials Database"}, "ground_state": {"method": "r²SCAN", "program": "our DFT code", "energy_above_hull_meV_per_atom": 16, "magnetic_order": "none"}, "notes_on_the_results": {"notes": ["VASP then ran HSE06 on two of the defect's structures and on the perfect cell, with the atoms held. Those are the states that were stable in r²SCAN or might become so, and the hybrid hasn't tested any other charge. The valence-band top is the perfect cell's highest level, moved by r²SCAN's step from its k-point to the true top, and the gap of 3.8 eV is HSE06's by our DFT code.", "As the Fermi level rises through the gap, the defect's charge seems to go from +1 to −1. (+1/−1) isn't settled: at a charge of 0, the search for a trapped electron found only one that has at most a quarter of its orbital on any one atom, and whose depth this method can't give. Whatever that state's energy, the charges +1 and −1 cross 3.44 eV above the valence-band top and 0.32 eV below the conduction-band bottom, so the donor level is at least that deep. The charge of −1 may not be stable at all, since the state at a charge of 0 may lie lower.", "Counting from the valence-band top, the study from r²SCAN's energies, in the same gap, has (+1/−1) unsettled at 3.30 eV. Not all of that study's levels are settled.", "At a charge of +1, it has 4 La at 2.52 to 2.60 Å and 3 O at 2.91 Å, where O had 4 La at 2.37 to 2.48 Å and 3 O at 2.97 Å. At a charge of −1, it has 4 La at 2.48 to 2.62 Å and 1 O at 2.82 Å, where O had 4 La at 2.37 to 2.48 Å and 1 O at 2.97 Å.", "Much of the conduction-band bottom lies on La, whose 4f levels r²SCAN misplaces, so the defect's levels are less sure than usual.", "HSE06 often makes so wide a gap too narrow, by a few tenths of an eV or, in the widest, by over 2 eV, so levels may lie further from one edge or both than is given, and one just inside the true gap may be missed.", "The remaining notes are on the crystal's structure and ground state.", "The crystal lies 16 meV per atom above another structure of this formula, one from OQMD in space group P6_3/m."]}, "run_times": {"this_property": ["Our DFT code, r²SCAN single point (12 atoms, 49 k-points): 5 s on 4 vCPUs (AMD EPYC).", "Our DFT code, HSE06 single point with band energies (12 atoms, 25 k-points, bands at 3 k-points): 45 s on 16 vCPUs (AMD EPYC).", "Our DFT code, r²SCAN single point with band energies (12 atoms, 100 k-points, bands at 4 k-points): 11 s on 4 vCPUs (AMD EPYC).", "Our DFT code, r²SCAN DFPT Γ-point phonons, permittivity and Born charges with their ground state (12 atoms, 49 k-points, further k-points of its own for the field's response): 29 s on 16 vCPUs (AMD EPYC).", "pydefect, finite-size charge corrections, 18 runs: 2 to 4 s each on 4 vCPUs, summing to 40 s.", "Its runs, timed or not, include those on the perfect crystal, and the semilocal search for the defect's structures."]}}